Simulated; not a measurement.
{"film": "amorphous In–Ga–Zn oxide (In:Ga:Zn = 3:2:1)", "defect": "an oxygen vacancy", "method": "Plane-wave PAW DFT in VASP 6.6.1, with the potentials In_d, Ga_d_GW, Zn, O and H, at 450 eV, in a periodic amorphous cell of about 72 metal atoms, made self-consistent at the one k-point (¼, ¼, ¼). Each run begins with a rough one in PBEsol, which in a charged cell gives a BRMIX warning, as it starts from neutral atoms. Every run is a single point at a structure that r²SCAN relaxed in our DFT code, in a cell that a learned potential had quenched. A defect's structure is a minimum from a search about one site. It needn't be the lowest there, nor its charge the stable one. The cell has one defect for about 100 O, and a uniform background cancels any charge. Its O are matched to the perfect film's by the least movement, which also names any vacant site, and a distance from the defect is from the nearest of that site and its H. The O K edge is the absorption of X-rays by one O's 1s electron, in the dipole approximation, as the mean of three polarisations. The cell is made self-consistent, without spin, with a whole 1s electron or half of one taken from that O and from the cell, in the meta-GGA r²SCAN or LAK. With that density held, the empty levels are found at four special k-points. A line's energy is its level, plus the cost in total energy of the whole hole in the same functional, plus one constant for each method, which puts crystalline ZnO's highest peak at 537.6 eV, the median of seven published spectra, which span 1.1 eV. Lines are Gaussians, 1 eV wide at half height, and there are no vibrations or excitations of a second electron. Everything is for 528 to 548 eV. The edge is where the cross-section first reaches 0.25 Mb, the mean energy is weighted by it, and a peak is a maximum that stands out by 3% of the highest. An initial-state shift is the depth of r²SCAN's 1s level with no hole, less the mean in the perfect cell. For that, the levels of the half of the atoms that lie furthest from the defect are aligned with the perfect cell's. The O is the hydroxyl's, or at a vacancy the one within 4 Å whose level the vacancy changes most, up or down. It's compared with the O at the same site of the perfect film. A film's spectrum would be the mean over all its O. The initial-state shifts aren't corrected for the charged defect's periodic images or background. In, Ga and Zn count as bonded to O within 2.65, 2.35 and 2.5 Å, and to H within 2.45, 2.2 and 2.25, and H to O within 1.3.", "film's_making": "The film is modelled by 8 cubic, periodic and stoichiometric cells of 174 atoms, with no surface and no hydrogen of their own. A learned potential cooled each from a melt, at 10 K/ps from 1,900 to 700 K, at no pressure. r²SCAN relaxed the cells to zero pressure, though a cube keeps a shear stress of about 1 GPa, and aged them: it put a vacancy (neutral, and +2) or a proton at each O, or a hydride beside each metal atom, relaxed, undid that and relaxed again, and kept any form that was over 0.04 eV lower with no O–O or metal–metal bond. A wider search can still find lower ones. A sputtered or ALD film isn't made so, and its structure may differ.", "known_errors": "At three sites in r²SCAN with a whole hole, a 3×3×3 mesh in place of the four k-points changed the cross-section by 1% on average, and moved the edge and peaks by at most 0.1 eV, though a faint peak can come or go. No larger cell was tried, and no second code has repeated a spectrum.", "lab_check": "Six measured peaks of crystalline β-Ga₂O₃, In₂O₃ and Mg(OH)₂ were compared with our nearest ones. On the scale that we had fixed beforehand, from the highest peaks of ZnO and MgO, r²SCAN's with a whole hole were 1.0 eV off on average, or 30% of the peaks' spacing, which misses our bar of 15%. That matched different peaks of MgO, so after seeing the spectra we set the scale here on ZnO alone. On it the miss is 0.5 eV (15%) with a whole hole in either functional, which is no fresh test. Half a hole does as well on the oxides, but gives no separate first peak in the hydroxide. The heights weren't checked, and we found no measured spectrum of a film like these or of a defect.", "series": "O K edges: oxygen vacancies in amorphous In–Ga–Zn oxide (In:Ga:Zn = 3:2:1)", "cell": {"name": "cell 5, site 73", "atoms_with_no_defect": "In36 Ga24 Zn12 O102", "side_Å": 12.98, "film's_density_g/cm³": 6.15}, "charge": "+2", "metals_about_the_vacant_site_in_the_perfect_film": "In3Zn", "atoms_within_4_Å_of_the_defect_or_described_below,_by_their_numbers_in_this_cell,_xyz_in_Å": "the vacant site: 0.00 0.00 0.00; O 96: 1.36 0.75 -0.69; In 4: -0.37 2.03 -1.03; In 1: 1.94 0.36 1.24; O 134: -1.51 1.64 0.78; Zn 62: -0.40 -2.20 -1.02; In 20: -1.97 -0.24 1.50; O 133: -1.99 -1.76 0.01; O 110: 0.53 1.05 2.63; O 79: -2.07 1.11 -1.81; O 100: -0.65 -1.51 2.56; O 145: 2.06 -1.84 1.35; O 159: -0.30 -1.45 -2.71; Ga 51: -0.51 2.62 2.07; O 160: 0.12 3.58 0.53; In 27: 2.69 1.69 -2.12; O 168: 0.88 2.95 -2.38; O 139: -3.90 0.29 0.58; Ga 40: 1.11 -0.89 -3.71", "about_this_form": ["The film doesn't go back once this defect is undone, so its changes include a lasting rearrangement."], "O": "atom 134", "is": "the most changed O within 4 Å", "neighbours_(and_how_many_O_each_metal_has)": "Ga at 1.91 Å (5 O), In at 2.06 Å (6 O), In at 2.18 Å (6 O), In at 2.32 Å (6 O)", "from_the_defect_Å": 2.36, "in_the_perfect_film": "Ga at 1.91 Å (5 O), In at 2.10 Å (6 O), In at 2.18 Å (6 O), In at 2.20 Å (6 O)", "moved_from_there_Å": 0.38, "initial-state_shift_in_r²SCAN_eV": 0.08, "of_which_the_change_from_the_perfect_film_eV": 0.35, "absorption_in_the_perfect_film": {"cross-section_in_Mb_at_every_0.5_eV_from_528_eV": {"r²SCAN, whole hole": "0.00 0.00 0.00 0.00 0.00 0.01 0.03 0.09 0.18 0.33 0.54 0.83 1.08 1.01 0.68 0.52 0.58 0.61 0.60 0.62 0.68 0.79 0.88 0.86 0.76 0.71 0.66 0.62 0.64 0.70 0.64 0.51 0.40 0.34 0.32 0.33 0.34 0.32 0.30 0.30 0.29", "r²SCAN, half a hole": "0.00 0.00 0.00 0.00 0.01 0.03 0.07 0.14 0.23 0.34 0.53 0.81 1.03 0.95 0.72 0.65 0.64 0.63 0.66 0.68 0.75 0.90 0.98 0.93 0.91 0.89 0.82 0.78 0.88 0.91 0.79 0.64 0.50 0.44 0.43 0.44 0.42 0.38 0.37 0.36 0.35", "LAK, whole hole": "0.00 0.00 0.00 0.00 0.00 0.01 0.04 0.09 0.18 0.32 0.50 0.78 1.03 0.98 0.67 0.53 0.58 0.59 0.57 0.59 0.66 0.76 0.84 0.82 0.72 0.67 0.62 0.59 0.61 0.68 0.65 0.52 0.41 0.34 0.32 0.33 0.34 0.31 0.30 0.29 0.29"}, "peaks_in_eV_(and_Mb)": {"r²SCAN, whole hole": "534.2 (1.11), 539.2 (0.89), 542.5 (0.71)", "r²SCAN, half a hole": "534.1 (1.04), 538.9 (0.98), 542.3 (0.92)", "LAK, whole hole": "534.2 (1.06), 539.1 (0.85), 542.6 (0.68)"}, "edge_eV": {"r²SCAN, whole hole": 532.24, "r²SCAN, half a hole": 532.11, "LAK, whole hole": 532.26}, "mean_energy_eV": {"r²SCAN, whole hole": 539.01, "r²SCAN, half a hole": 539.32, "LAK, whole hole": 539.04}}, "absorption_with_the_defect": {"cross-section_in_Mb_at_every_0.5_eV_from_528_eV": {"r²SCAN, whole hole": "0.00 0.00 0.00 0.00 0.00 0.01 0.03 0.07 0.18 0.35 0.56 0.90 1.22 1.17 0.83 0.56 0.53 0.59 0.59 0.56 0.59 0.68 0.79 0.83 0.72 0.63 0.61 0.58 0.56 0.53 0.55 0.54 0.45 0.35 0.30 0.30 0.32 0.34 0.32 0.31 0.30", "r²SCAN, half a hole": "0.00 0.00 0.00 0.00 0.01 0.02 0.06 0.13 0.23 0.33 0.50 0.89 1.26 1.17 0.86 0.69 0.67 0.67 0.65 0.66 0.69 0.77 0.90 0.91 0.82 0.80 0.77 0.74 0.70 0.71 0.74 0.68 0.53 0.42 0.38 0.39 0.41 0.39 0.36 0.35 0.34", "LAK, whole hole": "0.00 0.00 0.00 0.00 0.00 0.01 0.03 0.08 0.19 0.35 0.55 0.88 1.18 1.11 0.81 0.57 0.54 0.58 0.57 0.55 0.58 0.65 0.74 0.77 0.69 0.59 0.57 0.55 0.53 0.52 0.54 0.54 0.45 0.35 0.30 0.30 0.32 0.33 0.32 0.31 0.31"}, "peaks_in_eV_(and_Mb)": {"r²SCAN, whole hole": "534.2 (1.25), 536.7 (0.60), 539.4 (0.83), 546.4 (0.34)", "r²SCAN, half a hole": "534.1 (1.29), 539.2 (0.93), 542.9 (0.74), 546.0 (0.41)", "LAK, whole hole": "534.1 (1.20), 539.4 (0.78), 543.2 (0.55)"}, "edge_eV": {"r²SCAN, whole hole": 532.24, "r²SCAN, half a hole": 532.11, "LAK, whole hole": 532.19}, "mean_energy_eV": {"r²SCAN, whole hole": 538.84, "r²SCAN, half a hole": 539.08, "LAK, whole hole": 538.84}}, "change_from_the_perfect_film_eV": {"edge": {"r²SCAN, whole hole": -0.01, "r²SCAN, half a hole": 0.0, "LAK, whole hole": -0.07}, "mean energy": {"r²SCAN, whole hole": -0.17, "r²SCAN, half a hole": -0.23, "LAK, whole hole": -0.21}}, "run_times": ["r²SCAN ground state, with core levels and field gradients, in VASP, 2 runs (173 to 174 atoms): 548 to 596 s each on 16 vCPUs (Intel Xeon).", "r²SCAN single point with a core hole, and its absorption at that density, in VASP, 2 runs (173 to 174 atoms): 2,674 to 4,298 s each on 16 vCPUs (AMD EPYC).", "r²SCAN single point with half a core hole, and its absorption at that density, in VASP, 2 runs (173 to 174 atoms): 2,379 to 2,760 s each on 16 vCPUs (AMD EPYC).", "LAK single point with a core hole, and its absorption at that density, in VASP, 2 runs (173 to 174 atoms): 2,374 to 2,476 s each on 16 vCPUs (Intel Xeon).", "LAK ground state, with core levels and field gradients, in VASP, 2 runs (173 to 174 atoms): 615 to 1,084 s each on 16 vCPUs (AMD EPYC, Intel Xeon)."]}